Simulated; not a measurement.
{"formula": "Li2PtIn", "space_group": "F-43m", "property": "electron–phonon coupling and superconductivity", "method": {"name": "Harmonic phonons and their coupling to the electrons by linear response in r²SCAN, without spin–orbit coupling, and then the isotropic Eliashberg equations, with an assumed μ* of 0.13, the conventional value (arXiv:cond-mat/9604124), which we take at the phonons' root mean square energy", "program": "dft", "known_error": "In our tests on 39 superconductors it gave 0.3 to 5.5 times the measured transition temperature, and typically 1.3 times, on 20 its λ was typically 1.5 times the value inferred from experiment, and a few metals that hardly superconduct, or don't, got transitions of up to 12 K."}, "notes": ["The mesh of phonons stands for a supercell 13 Å wide. The electrons' smearing of 0.4 eV, with which the phonons were calculated, can hide a weak charge-density wave. For the sums over the Fermi surface, the phonons and their coupling were interpolated onto a much denser mesh.", "Spin–orbit coupling is left out, which may matter with Pt.", "A transition temperature of zero means that none was found down to 0.1 K.", "Our own script gets the gap at 0 K, which is Δ and not 2Δ, from the isotropic transition by Mitrović's fit, the coherence length from that gap, and the penetration depth from λ and the plasma energy, as means over directions for a crystal without defects."], "caution": "Some of these results are doubtful; see the notes after them.", "values": {"electron_phonon_coupling_lambda": 0.41, "lambda_by_the_element_that_moves": {"Li": 0.09, "Pt": 0.19, "In": 0.13}, "three_lowest_branches_share_of_lambda_percent": 61, "most_strongly_coupled_share_of_the_zone_that_gives_half_of_lambda_percent": 43, "superconducting_temperature_K": 0.2, "superconducting_temperature_at_other_mu_star_K": {"0.10": 0.44, "0.16": 0}, "superconducting_temperature_anisotropic_K": 0.22, "superconducting_temperature_by_mcmillans_formula_K": 0.26, "superconducting_temperature_by_allen_and_dynes_formula_K": 0.27, "superconducting_gap_meV": 0.031, "london_penetration_depth_nm": 33, "coherence_length_nm": 4700, "sommerfeld_coefficient_with_phonon_enhancement_mJ_per_K2_per_mol_of_formula_units": 4.5, "states_of_both_spins_at_fermi_level_per_eV_per_atom": 0.34, "plasma_energy_eV": 7.2, "root_mean_square_fermi_speed_1e6_m_per_s": 0.96, "coupling_weighted_logarithmic_mean_phonon_energy_meV": 10, "coupling_weighted_root_mean_square_phonon_energy_meV": 20, "lambda_times_mean_square_phonon_energy_meV2": 160, "phonon_energy_below_which_half_of_lambda_lies_meV": 7.5, "highest_phonon_energy_meV": 48}, "structure": {"cell": {"a": 6.327}, "sites": [["Li", "4a", 0, 0, 0], ["Li", "4c", 0.25, 0.25, 0.25], ["Pt", "4b", 0.5, 0.5, 0.5], ["In", "4d", 0.75, 0.75, 0.75]], "relaxed_in": "r²SCAN", "starting_structure": "a calculated one from the Materials Project"}, "ground_state": {"method": "r²SCAN", "program": "dft", "energy_above_hull_meV_per_atom": 0, "magnetic_order": "none"}, "notes_on_the_results": {"notes": ["The anisotropic transition temperature is from equations that let the gap vary over the Fermi surface, and follow the density of states away from the Fermi level. At a quarter of that temperature, the middle 90% of the states at the Fermi level have gaps of 0.028 to 0.039 meV, a spread of 35% of their mean. With a transition under 1 K, that spread is unsure, and isn't among the values.", "With an eighth of the points on the mesh for the Fermi surface, λ comes out within 1%, and the transition within 0.1 K. The full mesh's density of states is within 3% of the converged one. The phonons' own mesh wasn't refined. The phonons were calculated directly at none of the wavevectors that would double the primitive cell, so an instability there could be missed."]}, "run_times": {"this_property": ["r²SCAN single point (4 atoms, 5×5×5 k-mesh): 5 s on 4 vCPUs (AMD EPYC).", "r²SCAN relaxation, 2 runs (4 atoms, 4 steps): 7 s (9×9×9 k-mesh) and 13 s (15×15×15 k-mesh) on 4 vCPUs (AMD EPYC).", "r²SCAN DFPT electron–phonon coupling with its ground state, Boltzmann resistivity and Eliashberg equations (4 atoms, 9×9×9 k-mesh, 3×3×3 q-mesh, 22×22×22 fine k- and q-mesh): 4.3 min on 16 vCPUs (AMD EPYC).", "Together these used 71 vCPU-minutes."]}}